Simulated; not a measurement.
{"material": "amorphous Ti₀.₈Mg₀.₂O₁.₈ on 4H-SiC", "family": "amorphous insulators on GaN and silicon carbide", "design": {"channel": "4H-SiC", "host": "Ti", "guest": "Mg", "share": 0.2, "nitrogen": 0}, "what": "one cell of amorphous Ti₀.₈Mg₀.₂O₁.₈", "formula": "Mg8Ti32O72", "method": "Quenched from the melt with the learned potential PET-MAD, which also gave the vibrations, and relaxed with its cell in r²SCAN (our DFT code). The gap with vibrations is from one snapshot, so its difference from the gap at rest is noisy. A gap is at Γ. It passes over one filled level for every 20 anions, and up to as many empty ones that are spread over fewer than ten atoms. Our DFT code is version 0.2.0, and VASP is version 6.6.1, in our patched build r10. PET-MAD gives forces in two ways, as the gradient of its energy and by a quicker direct prediction, which needn't agree with it. This cell was quenched with the gradient, and the glasses in the method's own check against measurements with the direct forces. The optical permittivity is from r²SCAN in VASP.", "check_against_measurements": {"summary": "Barriers for holes were compared with 18 photoemission values from three groups, mostly of simple oxides on GaN. A change of insulator within one group's values was 0.63 eV off, against 1.03 eV for predicting no change, but among the metal oxides alone it was hardly better than predicting no change. Barriers for electrons failed the same check (1.6 eV off, no better than no change), and oxynitrides, the interface's own dipole and the other properties are unchecked.", "properties": {"barrier for holes": {"bar": "missed, with an error in a change of 0.63 eV, where 0.5 was allowed and predicting no change gives 1.03", "least_change_taken_as_resolved": "0.65 eV"}}, "failed": {"barrier for electrons": "an error in a change of 1.63 eV, against a bar of 0.50 and 1.60 for predicting no change"}}, "known_limit": "Against 12 measured cases on GaN and SiC, ten of this method's conduction edges were within about 0.8 eV, as often high as low. MgO's was about 3 eV too low, and that of an oxide of Al and Ti 1.5 eV too high. So a change in the barrier for electrons between insulators was no better than predicting none.", "caveats": ["By our own rule, a cell is partly crystallised if its cations' strongest Bragg peak is over half a perfect crystal's. Glassy ones have 0.15 to 0.4 of it, and some lie between.", "The hybrid's gaps of these glasses can miss those of real films by about 2 eV either way. Silica's is 9.9 eV against a measured 8.9 (Afanas'ev and Stesmans, 2000), and MgO's barriers on GaN are 2.3 eV for holes and 0.1 for electrons, against a measured 1.2 and 2.8 (Supardan and colleagues, 2019)."], "quench_ps": 13.8, "partly_crystallised": false, "density_g_cm3": 3.359, "optical_permittivity_zz": 4.559, "gap_ev": {"r2scan": 3.312, "hse06": 4.503, "dielectric_dependent_pbe0": 4.977, "dielectric_dependent_pbe0_with_vibrations": 4.847}, "cations": {"Mg": {"anions_around": 4.75, "median_bond_angstrom": 2.044}, "Ti": {"anions_around": 5.375, "median_bond_angstrom": 1.925}}, "largest_force_left_ev_angstrom": 0.037, "structure_from_learned_potential": {"lattice_angstrom": [[11.255, 0.0, 0.0], [0.0, 11.255, 0.0], [0.0, 0.0, 11.255]], "sites_fractional": [["O", 0.9028, 0.5325, 0.5932], ["Ti", 0.025, 0.7492, 0.0014], ["Ti", 0.4518, 0.9658, 0.6737], ["Mg", 0.9252, 0.9669, 0.1831], ["Ti", 0.3168, 0.8249, 0.9104], ["O", 0.7815, 0.0574, 0.1156], ["O", 0.4817, 0.9125, 0.5044], ["O", 0.4182, 0.7095, 0.6309], ["Ti", 0.3099, 0.1436, 0.9214], ["O", 0.6391, 0.7528, 0.2373], ["O", 0.6201, 0.9393, 0.6925], ["Ti", 0.4278, 0.2242, 0.6929], ["Ti", 0.4392, 0.2497, 0.2068], ["O", 0.1579, 0.3993, 0.4843], ["O", 0.2868, 0.6958, 0.8194], ["O", 0.8211, 0.2349, 0.7193], ["O", 0.078, 0.2717, 0.6943], ["O", 0.357, 0.9822, 0.9846], ["O", 0.325, 0.2785, 0.5766], ["Mg", 0.7824, 0.6411, 0.8975], ["Ti", 0.7099, 0.1047, 0.268], ["Ti", 0.6228, 0.9046, 0.8689], ["Mg", 0.8001, 0.8929, 0.7147], ["Ti", 0.7074, 0.348, 0.7589], ["O", 0.9459, 0.8487, 0.3251], ["O", 0.3438, 0.4678, 0.3889], ["Ti", 0.4715, 0.5342, 0.3211], ["O", 0.5885, 0.8691, 0.0311], ["O", 0.9499, 0.6856, 0.131], ["Ti", 0.2698, 0.2811, 0.411], ["O", 0.1834, 0.7298, 0.0227], ["Ti", 0.1423, 0.9091, 0.6765], ["O", 0.4104, 0.168, 0.3575], ["O", 0.8185, 0.6591, 0.3781], ["O", 0.5244, 0.3968, 0.9996], ["O", 0.3312, 0.477, 0.7071], ["Ti", 0.8904, 0.9008, 0.4888], ["O", 0.3116, 0.4987, 0.9736], ["Ti", 0.7044, 0.3955, 0.2982], ["O", 0.4565, 0.8653, 0.8154], ["Ti", 0.376, 0.7746, 0.4912], ["O", 0.0301, 0.5411, 0.3564], ["Ti", 0.9612, 0.6818, 0.2939], ["Ti", 0.6772, 0.4257, 0.0052], ["O", 0.7197, 0.2705, 0.9364], ["O", 0.6723, 0.6095, 0.0309], ["O", 0.8637, 0.0572, 0.3335], ["O", 0.7782, 0.9759, 0.8656], ["Ti", 0.7628, 0.1142, 0.9624], ["Ti", 0.762, 0.5287, 0.5236], ["O", 0.9282, 0.1344, 0.9396], ["O", 0.6887, 0.4182, 0.6178], ["O", 0.7289, 0.8657, 0.4528], ["O", 0.1264, 0.7343, 0.3225], ["O", 0.2297, 0.5646, 0.2129], ["Ti", 0.4288, 0.4453, 0.8628], ["O", 0.0667, 0.9462, 0.5006], ["O", 0.8229, 0.4248, 0.4011], ["O", 0.176, 0.9158, 0.8474], ["O", 0.4064, 0.7426, 0.0253], ["O", 0.4423, 0.954, 0.2126], ["O", 0.953, 0.231, 0.4992], ["O", 0.169, 0.1659, 0.417], ["O", 0.0125, 0.2471, 0.2456], ["O", 0.4758, 0.6945, 0.3929], ["O", 0.5139, 0.118, 0.6054], ["O", 0.3887, 0.1857, 0.0544], ["Ti", 0.3051, 0.6138, 0.0776], ["Ti", 0.1314, 0.898, 0.3555], ["Ti", 0.5697, 0.7118, 0.101], ["O", 0.753, 0.4071, 0.1473], ["O", 0.1234, 0.5259, 0.683], ["O", 0.126, 0.7556, 0.6709], ["O", 0.9507, 0.6882, 0.8708], ["O", 0.0923, 0.0203, 0.2481], ["O", 0.6272, 0.5274, 0.378], ["Mg", 0.572, 0.6807, 0.71], ["Ti", 0.0431, 0.0325, 0.9089], ["Ti", 0.9482, 0.1709, 0.6524], ["Ti", 0.4953, 0.02, 0.0669], ["O", 0.5167, 0.5626, 0.8244], ["O", 0.5403, 0.3184, 0.7673], ["O", 0.6085, 0.0277, 0.3642], ["O", 0.2932, 0.9177, 0.6249], ["O", 0.1576, 0.1316, 0.9837], ["O", 0.3754, 0.0823, 0.7714], ["O", 0.7529, 0.4739, 0.8547], ["O", 0.7022, 0.2411, 0.3421], ["O", 0.5692, 0.1443, 0.166], ["O", 0.6964, 0.7632, 0.8141], ["Ti", 0.1916, 0.3802, 0.6537], ["Mg", 0.98, 0.4132, 0.4738], ["Mg", 0.6553, 0.0164, 0.5349], ["Ti", 0.6683, 0.7269, 0.4001], ["O", 0.3191, 0.2819, 0.8291], ["O", 0.5893, 0.0656, 0.934], ["O", 0.2484, 0.6608, 0.498], ["O", 0.5227, 0.3777, 0.2545], ["O", 0.9941, 0.9122, 0.0199], ["O", 0.0222, 0.0327, 0.7374], ["Ti", 0.4407, 0.0047, 0.3607], ["Mg", 0.9872, 0.6507, 0.6898], ["O", 0.292, 0.9019, 0.3845], ["O", 0.9028, 0.799, 0.6094], ["Mg", 0.153, 0.1812, 0.1599], ["Ti", 0.0037, 0.1503, 0.3613], ["Ti", 0.1915, 0.567, 0.3687], ["Ti", 0.2653, 0.6277, 0.6782], ["O", 0.2769, 0.2869, 0.2346], ["O", 0.6667, 0.6622, 0.5612], ["O", 0.8369, 0.0268, 0.585], ["O", 0.4586, 0.596, 0.17]]}, "structure_after_r2scan": {"lattice_angstrom": [[11.314, -0.042, -0.011], [-0.042, 11.244, 0.002], [-0.011, 0.002, 11.185]], "sites_fractional": [["O", 0.9015, 0.533, 0.5969], ["Ti", 0.0258, 0.7504, 0.0011], ["Ti", 0.4513, 0.9645, 0.6727], ["Mg", 0.9254, 0.9677, 0.183], ["Ti", 0.3159, 0.8267, 0.912], ["O", 0.7825, 0.0585, 0.1153], ["O", 0.4817, 0.9099, 0.5036], ["O", 0.4165, 0.7131, 0.6309], ["Ti", 0.3108, 0.1434, 0.9205], ["O", 0.6368, 0.7525, 0.238], ["O", 0.6203, 0.9392, 0.6921], ["Ti", 0.4282, 0.2228, 0.6914], ["Ti", 0.4396, 0.2484, 0.2061], ["O", 0.1568, 0.3993, 0.4832], ["O", 0.2868, 0.6973, 0.8196], ["O", 0.8209, 0.2347, 0.7217], ["O", 0.0764, 0.2727, 0.694], ["O", 0.3574, 0.9818, 0.9854], ["O", 0.3232, 0.277, 0.5769], ["Mg", 0.7825, 0.6423, 0.8986], ["Ti", 0.7108, 0.1052, 0.2688], ["Ti", 0.6235, 0.9058, 0.8678], ["Mg", 0.7998, 0.8895, 0.7146], ["Ti", 0.707, 0.347, 0.7602], ["O", 0.9462, 0.8493, 0.324], ["O", 0.3436, 0.4638, 0.3891], ["Ti", 0.4706, 0.5317, 0.3204], ["O", 0.5886, 0.8682, 0.0308], ["O", 0.9499, 0.6858, 0.1297], ["Ti", 0.2709, 0.2815, 0.4105], ["O", 0.1834, 0.7299, 0.0231], ["Ti", 0.1419, 0.9102, 0.6745], ["O", 0.4097, 0.1659, 0.357], ["O", 0.819, 0.6604, 0.3783], ["O", 0.5233, 0.3959, 0.0003], ["O", 0.3307, 0.4772, 0.7061], ["Ti", 0.8908, 0.9014, 0.4875], ["O", 0.3114, 0.499, 0.9717], ["Ti", 0.7036, 0.3965, 0.3002], ["O", 0.4571, 0.8647, 0.8152], ["Ti", 0.3752, 0.7729, 0.4873], ["O", 0.0288, 0.5419, 0.3588], ["Ti", 0.9625, 0.6826, 0.2939], ["Ti", 0.6754, 0.4262, 0.0057], ["O", 0.7183, 0.2709, 0.9368], ["O", 0.6701, 0.6098, 0.0309], ["O", 0.8642, 0.0561, 0.3343], ["O", 0.7791, 0.9763, 0.8646], ["Ti", 0.7658, 0.115, 0.9611], ["Ti", 0.7612, 0.5288, 0.5268], ["O", 0.9304, 0.1351, 0.9391], ["O", 0.6878, 0.415, 0.6167], ["O", 0.7301, 0.8658, 0.4545], ["O", 0.1257, 0.7348, 0.3217], ["O", 0.2281, 0.5618, 0.213], ["Ti", 0.4288, 0.4444, 0.8622], ["O", 0.0676, 0.9468, 0.4997], ["O", 0.8225, 0.4275, 0.4029], ["O", 0.1749, 0.9159, 0.8478], ["O", 0.4042, 0.7428, 0.0267], ["O", 0.4461, 0.9496, 0.2125], ["O", 0.9509, 0.2326, 0.4995], ["O", 0.167, 0.1678, 0.4158], ["O", 0.0111, 0.2481, 0.2441], ["O", 0.4741, 0.6916, 0.3925], ["O", 0.5132, 0.1165, 0.6032], ["O", 0.3921, 0.1839, 0.0528], ["Ti", 0.3033, 0.6133, 0.0773], ["Ti", 0.1314, 0.8991, 0.3541], ["Ti", 0.5675, 0.7116, 0.1006], ["O", 0.7519, 0.4083, 0.1486], ["O", 0.1233, 0.5258, 0.6822], ["O", 0.1286, 0.7561, 0.6689], ["O", 0.9505, 0.6904, 0.8703], ["O", 0.0911, 0.0216, 0.2468], ["O", 0.627, 0.5287, 0.3778], ["Mg", 0.57, 0.6839, 0.7103], ["Ti", 0.0447, 0.0328, 0.9091], ["Ti", 0.9468, 0.1705, 0.6532], ["Ti", 0.497, 0.0193, 0.067], ["O", 0.516, 0.5625, 0.8231], ["O", 0.5394, 0.3181, 0.7669], ["O", 0.6094, 0.0289, 0.366], ["O", 0.2924, 0.9231, 0.6246], ["O", 0.1594, 0.1315, 0.9848], ["O", 0.3788, 0.0823, 0.7726], ["O", 0.7519, 0.4749, 0.8548], ["O", 0.7052, 0.2413, 0.3439], ["O", 0.5697, 0.1438, 0.1672], ["O", 0.697, 0.7635, 0.8139], ["Ti", 0.1907, 0.3808, 0.6537], ["Mg", 0.9784, 0.4143, 0.4766], ["Mg", 0.6576, 0.0176, 0.5363], ["Ti", 0.6701, 0.7257, 0.4002], ["O", 0.3201, 0.2818, 0.829], ["O", 0.5919, 0.0644, 0.9344], ["O", 0.249, 0.6584, 0.4965], ["O", 0.5232, 0.3763, 0.257], ["O", 0.9943, 0.9128, 0.0206], ["O", 0.024, 0.0337, 0.7372], ["Ti", 0.4421, 0.0031, 0.3605], ["Mg", 0.9894, 0.652, 0.6903], ["O", 0.292, 0.9017, 0.3827], ["O", 0.9052, 0.8, 0.6099], ["Mg", 0.1511, 0.183, 0.1597], ["Ti", 0.0033, 0.1523, 0.3616], ["Ti", 0.1903, 0.5635, 0.3698], ["Ti", 0.2663, 0.6279, 0.6788], ["O", 0.2783, 0.2848, 0.2328], ["O", 0.6658, 0.6615, 0.5625], ["O", 0.8382, 0.0272, 0.5859], ["O", 0.4569, 0.5936, 0.1687]]}, "run_times": ["r²SCAN and HSE06 on the channel's crystal in our DFT code (8 atoms): 8 s on 16 vCPUs (Intel Xeon).", "melt and quench of the insulator on the channel with PET-MAD, 10 runs (278 atoms): 1,102 to 1,633 s each on 16 vCPUs (AMD EPYC).", "r²SCAN relaxation of the stack in our DFT code, 10 runs (374 atoms): 204 to 408 s each on 16 vCPUs (AMD EPYC, Intel Xeon).", "melt, quench and vibrations of the glass with PET-MAD, on its energy's gradient, 6 runs (112 atoms): 3,389 to 3,676 s each on 4 vCPUs (AMD EPYC).", "r²SCAN relaxation of the glass in our DFT code, 6 runs (112 atoms): 156 to 773 s each on 16 vCPUs (AMD EPYC).", "levels of the glass in our DFT code, once with HSE06 and twice with dielectric-dependent PBE0, 6 runs (112 atoms): 313 to 593 s each on 16 vCPUs (AMD EPYC, Intel Xeon)."]}